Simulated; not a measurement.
{"formula": "Gd3BiO7", "space_group": "Cmcm", "property": "band gap and magnetic moments under pressure", "method": {"name": "r²SCAN, from cells of slightly less and more volume with the shape and atoms relaxed, at 0 K", "program": "dft", "known_error": "In our tests of r²SCAN on nine mostly stiff crystals without moments, the gap's dE/d ln V was on average 1.0 eV from the measured one and its dE/dP 7 meV per GPa, though a soft crystal's error per GPa can be many times that, and those tests say nothing of a magnet's slopes."}, "notes": ["The slopes leave out spin–orbit coupling, which can change them.", "The remaining notes are on the crystal's structure and ground state.", "The gap in r²SCAN is typically 20 to 30% too narrow, by our tests.", "r²SCAN can choose the wrong magnetic order, or give one to a crystal that really has none."], "caution": "The crystal's structure or ground state is in some doubt; see the notes after the results.", "values": {"gap_slope_with_pressure_meV_per_GPa": 20.9, "gap_slope_with_log_volume_eV": -3.19, "least_direct_gap_slope_with_log_volume_eV": -3.24, "log_moment_slope_with_log_volume": 0.02, "hydrostatic_bulk_modulus_GPa": 153}, "structure": {"cell": {"a": 7.6, "b": 10.774, "c": 7.704}, "sites": [["Gd", "4a", 0, 0, 0], ["Gd", "8g", 0.2342, 0.2648, 0.25], ["Bi", "4b", 0, 0.5, 0], ["O", "4c", 0, 0.1366, 0.25], ["O", "4c", 0, 0.4202, 0.25], ["O", "4c", 0, 0.8698, 0.25], ["O", "16h", 0.2052, 0.3744, 0.5298]], "relaxed_in": "r²SCAN", "starting_structure": "a guess, made by putting other elements into another crystal's structure, and relaxing or resizing it with learned potentials"}, "ground_state": {"method": "r²SCAN", "program": "dft", "energy_above_hull_meV_per_atom": 7, "band_gap_eV": 1.74, "band_gap_with_spin_orbit_eV": 1.76, "magnetic_order": "antiferromagnetic", "kind_of_order_is_decided_in_this_method": false}, "notes_on_the_results": {"notes": ["With 2% less and more volume (steps of 0.02 in ln V), and the shape and atoms relaxed, in the same magnetic order, the pressure changes by +3.19 and −2.92 GPa, which is a bulk modulus of 153 GPa. Each 1% of volume changes a by 0.39%, b by 0.32% and c by 0.29%.", "The r²SCAN gap changes by +65 meV when squeezed and by −63 meV when stretched, so dE/d ln V is −3.19 eV and dE/dP is 20.9 meV per GPa.", "The least direct gap changes by +65 meV when squeezed and by −64 meV when stretched, so its dE/d ln V is −3.24 eV and its dE/dP is 21.2 meV per GPa.", "The integral of the spin density's size, which is 1.92 μB per atom, changes by −0.04% when squeezed and by +0.04% when stretched, so d ln m/d ln V is 0.02.", "The remaining notes are on the crystal's structure and ground state.", "The crystal lies 7 meV per atom above another structure of this formula, one built by analogy with a form of Gd₃TaO₇, in space group P-1.", "The magnetic order is undecided, since the lowest states are too close to rank with confidence."]}, "run_times": {"this_property": ["r²SCAN relaxation in a fixed cell, 6 runs (22 atoms, 128 k-points, spin-polarised): from 86 s (3 steps) to 2.1 min (4 steps) on 16 vCPUs (AMD EPYC), summing to 10 min.", "r²SCAN single point with band energies, 3 runs (22 atoms, 128 k-points, bands at 42 k-points, spin-polarised): 55 to 71 s each on 16 vCPUs (AMD EPYC), summing to 3.1 min.", "Together these used 3.6 vCPU-hours."]}}